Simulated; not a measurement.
{"formula": "Mn2SnSe4", "space_group": "Pnma", "property": "effective masses", "method": {"name": "r²SCAN+rVV10 without spin–orbit coupling or phonons, as the bare bands' conductivity masses, averaged over each edge's carriers at 300 K", "program": "The DFT code and BoltzTraP2 26.3.1", "known_error": "We have no test on magnets, whose masses depend strongly on the functional."}, "notes": ["A carrier's mass is the harmonic mean over directions.", "The distance to the next band is the least at one k-point, among the states within 0.1 eV of the edge.", "The moments are held in their order, which a real crystal may have lost at 300 K. Another order, even of nearly the same energy, can halve or double a heavy mass.", "Coordinates of k are in the reciprocal axes of the conventional cell.", "The remaining notes are on the crystal's structure and ground state.", "Without a U, the gap in r²SCAN+rVV10 of a compound with moments on an open d shell can be several times too narrow.", "r²SCAN+rVV10 can choose the wrong magnetic order, or give one to a crystal that really has none."], "caution": "Some of these results are doubtful; see the notes after them.", "structure": {"cell": {"a": 13.452, "b": 7.789, "c": 6.496}, "sites": [["Mn", "4a", 0, 0, 0], ["Mn", "4c", 0.2309, 0.25, 0.5009], ["Sn", "4c", 0.4116, 0.25, 0.0801], ["Se", "4c", 0.081, 0.25, 0.244], ["Se", "4c", 0.4078, 0.25, 0.694], ["Se", "8d", 0.1701, 0.0019, 0.7626]], "relaxed_in": "r²SCAN+rVV10", "starting_structure": "a calculated one from the Materials Project"}, "values": {"electron_mass_mₑ": 1.0, "electron_masses_by_direction_mₑ": {"along b": 0.64, "along c": 1.1, "along a": 2.9}, "electron_density_of_states_mass_mₑ": 1.5, "effective_density_of_conduction_states_at_300_K_per_cm3": 4.5e+19, "conduction_bottom_at": "near k = (0.11, 0, 0.39)", "distance_to_the_next_conduction_band_of_its_spin_eV": 0.17, "hole_mass_mₑ": 0.84, "hole_masses_by_direction_mₑ": {"along b": 0.31, "along c": 2.9, "along a": 37}, "hole_density_of_states_mass_mₑ": 1.7, "effective_density_of_valence_states_at_300_K_per_cm3": 5.3e+19, "valence_top_at": "zone-boundary point k = (0.5, 0, 0)", "distance_to_the_next_valence_band_of_its_spin_eV": 0.18}, "ground_state": {"method": "r²SCAN+rVV10", "program": "dft", "energy_above_hull_meV_per_atom": 35, "magnetic_order": "antiferromagnetic"}, "notes_on_the_results": {"notes": ["The gap of these bands, 0.54 eV, is well under HSE06's, 1.31, so their edges may be other states than the real ones, or have other shapes.", "The real crystal may be a metal, without these band edges."]}, "run_times": {"this_property": ["r²SCAN+rVV10 single point with band energies, 7 runs (28 atoms, 72 k-points, spin-polarised): from 61 s (bands at 28 k-points) to 4.8 min (bands at 320 k-points) on 16 vCPUs (AMD EPYC), summing to 21 min.", "BoltzTraP2, band interpolation and Boltzmann transport (28 atoms, 12 bands, 694 irreducible k-points): 25 s on 4 vCPUs (AMD EPYC).", "Together these used 5.7 vCPU-hours."]}}